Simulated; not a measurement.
{"formula": "YRh4Ga6", "space_group": "P-6m2", "property": "plasma frequency and Fermi velocity", "method": {"name": "r²SCAN", "program": "The DFT code and BoltzTraP2 26.3.1", "known_error": "In our tests on 28 metals, its plasma frequencies missed the measured ones by 13% in the median and were mostly too high, most of all in the magnets Fe and FeSn, at 1.7 and 2.6 times the measured."}, "notes": ["BoltzTraP2 interpolated the bands from 666 irreducible k-points. The sums over the Fermi surface are at 300 K, without spin–orbit coupling. The plasma frequency is Drude's, unscreened. All electrons are taken to have one mean free path λ, which isn't calculated. Correlations that make electrons heavier are left out."], "structure": {"cell": {"a": 7.313, "c": 3.829}, "sites": [["Y", "1a", 0, 0, 0], ["Rh", "1c", "1/3", "2/3", 0], ["Rh", "3k", 0.7973, 0.2027, 0.5], ["Ga", "3j", 0.5335, 0.4665, 0], ["Ga", "3k", 0.1941, 0.8059, 0.5]], "relaxed_in": "r²SCAN", "starting_structure": "a calculated one from the Alexandria database"}, "values": {"plasma_frequency_eV": 4.31, "rms_fermi_velocity_1e5_m_per_s": 5.73, "resistivity_times_mean_free_path_1e-16_ohm_m2": 16.2, "lowest_plasma_frequency_eV": 2.98, "highest_plasma_frequency_eV": 6.17, "resistivity_times_mean_free_path_along_best_axis_1e-16_ohm_m2": 8.47, "resistivity_times_mean_free_path_along_worst_axis_1e-16_ohm_m2": 29.6}, "ground_state": {"method": "r²SCAN", "program": "dft", "energy_above_hull_meV_per_atom": 98, "magnetic_order": "none"}, "notes_on_the_results": {"notes": ["The plasma frequency is 2.98 eV in the ab plane and 6.17 along c, with a root mean square of 4.31. On their own k-mesh, these sums have 0.35 states per eV and atom at the Fermi level.", "The resistivity times λ is 29.6 × 10⁻¹⁶ Ω m² in the ab plane and 8.47 along c, with a harmonic mean of 16.2."]}, "run_times": {"this_property": ["r²SCAN single point with band energies (11 atoms, 360 k-points, bands at 56 k-points): 27 s on 4 vCPUs (Intel Xeon).", "r²SCAN single point with band energies, 6 runs (11 atoms, 360 k-points): from 8 s (bands at 108 k-points) to 71 s (bands at 666 k-points) on 16 vCPUs, summing to 3.5 min.", "BoltzTraP2, band interpolation and Boltzmann transport, 4 runs (11 atoms, 7 bands): from 5 s (56 irreducible k-points) to 7 s (666 irreducible k-points) on 4 vCPUs (Intel Xeon), summing to 23 s.", "Together these used 60 vCPU-minutes."]}}